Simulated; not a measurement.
{"formula": "Mg2Ru12P7", "space_group": "P-6", "property": "Mössbauer parameters", "of": {"nucleus": "99Ru"}, "method": {"name": "r²SCAN", "program": "dft", "known_error": "In our tests its isomer shifts missed 11 measured ones by 0.06 mm/s on average, of a range of 1.9."}, "notes": ["The parameters are for atoms at rest. Velocities are for the γ ray of 89.4 keV. The coupling is eQVzz, for the excited level's tabulated quadrupole moment Q of +231 mb (Stone, IAEA, INDC(NDS)-0833, 2021). A site's number counts its element's sites in the structure's order.", "The isomer shift is against Ru metal, from the density at the nucleus by a straight line that is fitted to the measured shifts of 11 sites. Four of those are complex ions, which we calculated in salts of our own choice. We haven't compared this nucleus's calculated couplings with measured ones.", "Where the asymmetry is near 1, the signs and Vzz's axis say little."], "caution": "The crystal's structure or ground state is in some doubt; see the notes after the results.", "values": {"sites": {"Ru1": {"isomer_shift_mm_per_s": -0.51, "quadrupole_coupling_mm_per_s": 0.64, "Vzz_1e21_V_per_m2": 8.24, "asymmetry": 0.05, "Vzz_axis": "at right angles to c"}, "Ru2": {"isomer_shift_mm_per_s": -0.3, "quadrupole_coupling_mm_per_s": 0.19, "Vzz_1e21_V_per_m2": 2.5, "asymmetry": 0.89, "Vzz_axis": "at right angles to c"}, "Ru3": {"isomer_shift_mm_per_s": -0.54, "quadrupole_coupling_mm_per_s": 0.79, "Vzz_1e21_V_per_m2": 10.2, "asymmetry": 0, "Vzz_axis": "at right angles to c"}, "Ru4": {"isomer_shift_mm_per_s": -0.6, "quadrupole_coupling_mm_per_s": 0.28, "Vzz_1e21_V_per_m2": 3.59, "asymmetry": 0.69, "Vzz_axis": "at right angles to c"}}, "mean_isomer_shift_mm_per_s": -0.49}, "structure": {"cell": {"a": 9.397, "c": 3.798}, "sites": [["Mg", "1a", 0, 0, 0], ["Mg", "1d", "1/3", "2/3", 0.5], ["Ru", "3j", 0.1238, 0.4256, 0], ["Ru", "3j", 0.3971, 0.1967, 0], ["Ru", "3k", 0.0337, 0.793, 0.5], ["Ru", "3k", 0.5411, 0.4539, 0.5], ["P", "1e", "2/3", "1/3", 0], ["P", "3j", 0.0596, 0.6359, 0], ["P", "3k", 0.2772, 0.0297, 0.5]], "relaxed_in": "r²SCAN", "starting_structure": "a calculated one from the Alexandria database"}, "ground_state": {"method": "r²SCAN", "program": "dft", "energy_above_hull_meV_per_atom": 7, "magnetic_order": "none"}, "notes_on_the_results": {"notes": ["By Löwdin's projections, Ru1's d orbitals hold 7.59 electrons, and dxy + dx²−y² − (dxz + dyz)/2 − dz² is −0.05, with z along the axis of Vzz; Ru3's d orbitals hold 7.60 electrons, and dxy + dx²−y² − (dxz + dyz)/2 − dz² is −0.04, with z along the axis of Vzz; Ru4's d orbitals hold 7.44 electrons, and dxy + dx²−y² − (dxz + dyz)/2 − dz² is −0.04, with z along the axis of Vzz. These counts move charge from anions to cations, so they compare only between sites with like neighbours, and to about 0.03 electron. A positive imbalance makes Vzz more positive, but uneven p orbitals, which aren't counted, often outweigh it.", "The remaining notes are on the crystal's structure and ground state.", "Started from a learned potential's guess instead, DFT relaxes the crystal into another form, with space group P-6 and 13.88 Å³ per atom, which is 7 meV per atom lower.", "The crystal lies 7 meV per atom above another structure of this formula, one from Alexandria in space group P-6 too but with its atoms arranged differently."]}, "run_times": {"this_property": ["r²SCAN single point with electric field gradients, 2 runs (21 atoms): 22 s (351 k-points) and 34 s (833 k-points) on 16 vCPUs (AMD EPYC).", "r²SCAN single point (21 atoms, 351 k-points): 22 s on 16 vCPUs (AMD EPYC).", "Together these used 21 vCPU-minutes."]}}